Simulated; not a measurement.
{"property": "capture of carriers at a defect's level", "host": "zinc-blende ZnSe", "formula": "ZnSe", "space_group": "F-43m", "defect": "Au on a site of Zn", "symbol": "Au_Zn", "level": "(+1/0)", "series": ["Capture at the levels of Au_Zn in zinc-blende ZnSe", "Capture at the (+1/0) level of Au_Zn in zinc-blende ZnSe, alone and with a neighbouring defect", "Capture at the (+1/0) level of defects on a site of Zn in zinc-blende ZnSe", "Capture at the (+1/0) level of Au on a cation's site, in several hosts"], "method": "Every value is calculated by DFT, and not measured, in our plane-wave PAW DFT code. Each is under its method's name: the screened hybrid HSE06; DD-r²SCAN, which is r²SCAN with a share of 1/ε∞ = 0.156 of unscreened exact exchange; the middle-range hybrid HISS; or plain r²SCAN, whose gap is too narrow. The cell has 216 sites, on r²SCAN's lattice, with one mean-value k-point and smooth cutoffs centred on 330 eV (HSE06 and HISS) and 420 eV (DD-r²SCAN and r²SCAN). The defect's runs and the band edges take large frozen cores for Se. Each charge's start came from a search of many sites, shapes and spins in r²SCAN and HSE06. HSE06 relaxed those starts. To find two states that a downhill path joins, one charge's structure is then given the other charge and relaxed. Each method relaxed both states at those spins, and followed each along the line through the minima, with closed shells kept unpolarised. Lower electronic states were searched for at both minima's structures, and not at the other points. The points take a looser SCF tolerance than the default, which moved a test's energy by under 0.2 meV. Where the carrier leaves its orbital on the defect, the difference of the two curves is extended as a straight line. Levels have Kumagai and Oba's correction (Phys. Rev. B 89, 195205), and count from that method's own band edges. The ions beyond the cell are added, as a second vibration that a point charge displaces, to the relaxation energies, Huang–Rhys factors, light, barriers and cross-sections. Cross-sections follow Alkauskas, Yan and Van de Walle (Phys. Rev. B 90, 075202), on each method's anharmonic curves. All take HSE06's electron–phonon coupling with the bands within 26 meV of the edge, uncorrected for the cell's charge, and a point charge's Sommerfeld factor at HSE06's harmonic mean mass. That analysis is by our own code. There is no spin–orbit coupling, dispersion term, vibrational entropy or narrowing of the gap by vibrations.", "lab_check": {"result": "This kind missed most of the marks that were set before it was compared with measurements. Only its levels passed. The figures are HSE06's, mostly for Si, Ge and GaN, and no gate oxide or silicon nitride was checked.", "levels": "Passed in HSE06 and DD-r²SCAN, and missed in the other two. 55 of 57 were found, and missed by 0.13 eV on average (10% of the gap), and by up to 0.67. DD-r²SCAN's missed by 0.13, HISS's by 0.18 and r²SCAN's by 0.28. Differences within a host missed by 0.14 eV, which is 90% of their mean size, though those over 0.2 eV had the right sign in 93% of pairs. The only three in oxides (Ga₂O₃ and ZnO) were all about 0.4 eV too shallow (34 to 71% of their depth). HSE06's gaps of GaN and AlN are 8% too narrow, and the other hybrids' 5 to 16% too wide. Oxides' gaps may be further off.", "relaxation_energies": "Missed. 20 were too large by 0.17 eV on average (53% of the measured mean), as an offset and not a factor, and the other hybrids' were larger still. In GaN about 0.07 eV of that comes from how the measured ones are defined. Changes within a host were good to 28%, and those over 0.1 eV had the right sign in 96% of pairs. Ten phonon energies were 37% too low, largely as they leave out the ions beyond the cell.", "light": "Missed. All 16 energies were too low, by 0.45 eV on average (17%; DD-r²SCAN's missed by 12% and HISS's by 11%) and by up to 1.3 in ZnO, though changes over 0.2 eV within a host all had the right sign. Ten widths in GaN were within 11% on average, but their order was unreliable.", "cross_sections": "Missed badly. 30 of 44 got a value. The 16 that release under three times their relaxation energy were off by a median factor of 10, and by up to 10⁵. The other 14 were off by a median factor of about 6,000, and by up to 10¹⁰ or more, nearly all too low, as were all 7 at attractive centres.", "barriers": "Missed. The cross-sections' own had a value for only 11, which missed by 0.02 eV on average, or as much as their size. Of the 16 classical barriers on the curves, 8 were under 0.1 eV, and the rest were 0.12 to 2.3 eV. So a high barrier or a small cross-section here doesn't show that the real capture is slow."}, "known_error": "A random sample, of 69 levels of 25 defects, was repeated in HSE06 in a cell about twice as large, at one k-point. In gaps over 2 eV the levels moved by 0.3% of the gap on average, the relaxation energies by 1.5% of their mean and the barriers by 5% of theirs. In narrower gaps those were 1.3%, 7% and 27%, the last mostly in a few cases. Cross-sections typically moved under twofold, but at worst by over 10⁵ (in Ge). By the later, fuller set of those repeats, about one in nine distances between the minima, and one in seven Huang–Rhys factors, moved by 10% or more. Searching 26 crossings in all coordinates changed their barriers by about 20% of their mean, and lowered 5 by over 0.1 eV. In a small cell, VASP's HSE06 repeated 172 sums of the two relaxation energies to 0.3% of their mean in the wider gaps, and to 0.5% in the narrower. In one more it ended in another electronic state, and was 55% higher. A barrier that rests on an extended curve is rough. Searching 47 defects again, with three times the random moves, found a state that was over 0.1 eV lower at 5 of their 154 stable charges (3%), all in oxides.", "definitions": "Q is the mass-weighted distance along the straight line from the higher charge's minimum (x = 0) to the lower's (x = 1). A charge's relaxation energy is its energy at the other's structure above its own minimum. Its phonon energy is from the cell's curvature along Q about that minimum, and its Huang–Rhys factor counts the phonons in its relaxation. A barrier on the curves is the least classical energy at which the two states meet, with the carrier at its band's edge. Tunnelling or a crossing off the line can make a real activation energy far lower, and a repulsive centre's field adds to it. Marcus's is (released − λ)²/4λ, for the mean relaxation energy λ, where the two are within twofold. A capture is inverted if it releases more than the final charge's relaxation energy. Light's energies are vertical ones, between the level and that band's edge. They're given where they lie in the gap and both charges keep the carrier on the defect, and don't show that it glows. A width is at half height, for a Gaussian. It takes one vibration along the line for all those in the cell, and so is narrower than they would give wherever soft and stiff ones both take part. A cross-section is for direct capture by many phonons alone, into one final structure, and is the coefficient over √(3kT/m), with the density-of-states mass. It leaves out capture through excited or hydrogen-like states, other vibrations, Auger capture and light, so a real one can be far larger. The carrier is taken to be in its band, though many oxides trap holes by themselves. A host's atom between the sites, with an empty site beside it, has sometimes just swung aside by about 1 Å, with its bonds whole. A small v is a vacancy.", "band_gap_eV": {"HSE06": 2.42, "DD-r²SCAN": 2.81, "HISS": 2.86, "r²SCAN": 1.87}, "level_above_valence_band_eV": {"HSE06": 0.13, "DD-r²SCAN": 0.28, "HISS": 0.2, "r²SCAN": 0.05}, "distance_between_the_minima_u½Å": {"HSE06": 4.99, "DD-r²SCAN": 5.89, "HISS": 5.84, "r²SCAN": 3.67}, "longest_move_of_an_atom_Å": {"HSE06": 0.27, "DD-r²SCAN": 0.34, "HISS": 0.31, "r²SCAN": 0.17}, "part_of_each_relaxation_energy_from_ions_beyond_the_cell_eV": 0.06, "states": [{"charge": 1, "net_spin_μB": 2, "structure_in_HSE06": "One Au lies on a 4-fold site of Zn, with 4 Se at 2.49 to 2.59 Å.", "relaxation_is_a_rough_one_from_an_extended_curve_in": "HSE06, DD-r²SCAN, HISS and r²SCAN", "relaxation_energy_eV": {"HSE06": 0.19, "DD-r²SCAN": 0.21, "HISS": 0.23, "r²SCAN": 0.12}, "phonon_energy_meV": {"HSE06": 7, "DD-r²SCAN": 7, "HISS": 7, "r²SCAN": 7}, "Huang_Rhys_factor": {"HSE06": 20.0, "DD-r²SCAN": 25.0, "HISS": 25.0, "r²SCAN": 11.0}}, {"charge": 0, "net_spin_μB": 1, "structure_in_HSE06": "One Au lies on a 4-fold site of Zn, with 4 Se at 2.53 to 2.59 Å.", "relaxation_energy_eV": {"HSE06": 0.18, "DD-r²SCAN": 0.19, "HISS": 0.23, "r²SCAN": 0.12}, "phonon_energy_meV": {"HSE06": 7, "DD-r²SCAN": 6, "HISS": 8, "r²SCAN": 7}, "Huang_Rhys_factor": {"HSE06": 19.0, "DD-r²SCAN": 22.0, "HISS": 24.0, "r²SCAN": 12.0}}], "electron_capture": {"reaction": "Au_Zn(+1) + e⁻ → Au_Zn(0)", "centre": "attractive", "energy_released_eV": {"HSE06": 2.29, "DD-r²SCAN": 2.53, "HISS": 2.66, "r²SCAN": 1.83}, "barrier_rests_on_an_extended_curve_in": "HSE06, DD-r²SCAN, HISS and r²SCAN", "barrier_on_the_curves_eV": {"HSE06": "over 2.5", "DD-r²SCAN": "over 2.5", "HISS": "over 2.5", "r²SCAN": "over 2.5"}, "Marcus's_barrier_eV": {"HSE06": "over 2.5", "DD-r²SCAN": "over 2.5", "HISS": "over 2.5", "r²SCAN": "over 2.5"}, "emitted_light_eV": {"HSE06": 2.12, "DD-r²SCAN": 2.35, "HISS": 2.43, "r²SCAN": 1.7}, "its_width_at_0_K_eV": {"HSE06": 0.12, "DD-r²SCAN": 0.11, "HISS": 0.12, "r²SCAN": 0.11}, "doubts_on_the_cross_section": "In HSE06 the capture releases over three times its relaxation energy, where one vibration gives far too little, and other routes usually take over. The coupling along the line is very weak, as it is where symmetry forbids it, so other vibrations, or a band just past the edge, may carry the capture. An attractive centre often captures much faster through its hydrogen-like states.", "direct_multiphonon_cross_section_at_300_K_cm²": {"HSE06": "under 1e-24", "DD-r²SCAN": "under 1e-24", "HISS": "under 1e-24", "r²SCAN": "under 1e-24"}, "in_HSE06": {"coupling_eV_per_u½Å": 0.0002, "coupling_taken_at": "Au_Zn(+1)", "Sommerfeld_factor_at_300_K": 6.3}}, "hole_capture": {"reaction": "Au_Zn(0) + h⁺ → Au_Zn(+1)", "centre": "neutral", "energy_released_eV": {"HSE06": 0.13, "DD-r²SCAN": 0.28, "HISS": 0.2, "r²SCAN": 0.05}, "barrier_rests_on_an_extended_curve_in": "HSE06, DD-r²SCAN and HISS", "barrier_on_the_curves_eV": {"HSE06": 0.0, "DD-r²SCAN": 0.01, "HISS": 0.0, "r²SCAN": 0.01}, "Marcus's_barrier_eV": {"HSE06": 0.0, "DD-r²SCAN": 0.01, "HISS": 0.0, "r²SCAN": 0.01}, "absorbed_light_that_frees_the_carrier_eV": {"HSE06": 0.3, "DD-r²SCAN": 0.46, "HISS": 0.43, "r²SCAN": 0.17}, "doubts_on_the_cross_section": "A value over 4.6e-14 cm² passes what s-wave scattering allows at 300 K, so it only shows that the capture is very fast.", "direct_multiphonon_cross_section_at_300_K_cm²": {"HSE06": 2.5e-14, "DD-r²SCAN": 5.3e-14, "HISS": 4.4e-14, "r²SCAN": 1e-14}, "its_range_among_the_hybrids_in_decades": 0.3, "in_HSE06": {"coupling_eV_per_u½Å": 0.0099, "coupling_taken_at": "Au_Zn(+1)", "Sommerfeld_factor_at_300_K": 1.0, "coefficient_at_300_K_cm³_per_s": 3e-07, "cross_section_cm²": {"150 K": 4.2e-14, "450 K": 1.8e-14}, "its_activation_energy_near_300_K_eV": -0.02}}, "agreement_between_methods": {"the_level_lies": {"in the gap's lower half": "HSE06, DD-r²SCAN, HISS and r²SCAN"}, "the_lower_barrier_on_the_curves_is": {"the hole's": "HSE06, DD-r²SCAN, HISS and r²SCAN"}, "the_electron's_capture_is": {"inverted": "HSE06, DD-r²SCAN, HISS and r²SCAN"}, "the_hole's_capture_is": {"not inverted": "HSE06, HISS and r²SCAN", "inverted": "DD-r²SCAN"}, "range_of_λ_among_the_hybrids_as_percent_of_its_mean": 25}, "atoms_in_HSE06": {"orbital_that_takes_the_carrier": "By Löwdin's projections at x = 0.5 and one k-point, which can make like atoms differ, it has 20% on Se3 (mostly p), 19% on Se4 (mostly p) and 15% on Au1 (mostly d), and 13% on the half of the atoms that is furthest from the defect.", "bonds_and_near_distances_that_change_most_Å_from_+1_to_0": ["Se1–Au1 2.492 → 2.589", "Se4–Au1 2.588 → 2.530", "Zn1–Se3 2.487 → 2.429", "Zn2–Se4 2.486 → 2.430", "Se3–Au1 2.587 → 2.530", "Se2–Au1 2.507 → 2.559"], "columns": "atom | place at x = 0, in Å from the defect's middle | move to x = 1, in Å | moments at x = 0 and 1, in μB | Bader charges likewise", "nearest_atoms": ["Au1 | 0.00 0.00 0.00 | 0.02 0.27 -0.02 | 0.41 0.29 | 0.13 0.11", "Se1 | -1.52 -1.26 1.52 | 0.05 0.02 -0.05 | 0.11 0.04 | -0.67 -0.73", "Se2 | 1.55 -1.21 -1.55 | -0.05 0.03 0.05 | 0.20 0.20 | -0.62 -0.63", "Se3 | -1.39 1.61 -1.47 | -0.09 -0.02 -0.11 | 0.31 0.11 | -0.58 -0.68", "Se4 | 1.47 1.61 1.39 | 0.11 -0.02 0.08 | 0.31 0.11 | -0.58 -0.68", "Zn1 | -2.82 0.15 -2.87 | -0.06 0.01 -0.06 | 0.01 0.00 | 0.85 0.85", "Zn2 | 2.87 0.15 2.83 | 0.06 0.01 0.06 | 0.01 0.00 | 0.85 0.85"]}, "curves_in_HSE06": {"columns": "x | Q in u½Å | the cell's energy in eV above its own minimum, of Au_Zn(+1) | of Au_Zn(0). Brackets mark a point that the curve leaves out, as one charge's electrons are changing their state there or before it, and a dash one that wasn't obtained.", "points": ["-4.13 | -20.60 | 2.570 | –", "-3.03 | -15.09 | 1.387 | (1.904)", "-1.98 | -9.88 | 0.601 | 1.076", "-1.01 | -5.03 | 0.154 | 0.457", "0.00 | 0.00 | 0.000 | 0.115", "0.25 | 1.25 | 0.009 | 0.066", "0.50 | 2.49 | 0.034 | 0.030", "0.75 | 3.74 | 0.073 | 0.008", "1.00 | 4.99 | (0.124) | 0.000", "2.07 | 10.32 | (0.415) | 0.171", "2.95 | 14.72 | – | 0.642", "3.78 | 18.83 | – | 1.419", "4.64 | 23.14 | – | 2.586"]}, "host_crystal": {"primitive_cell_Å": ["2.8333 -2.8333 0.0000", "-2.8333 0.0000 -2.8333", "2.8333 2.8333 0.0000"], "supercell_matrix": [[-3, 0, 3], [-3, 0, -3], [-3, -6, -3]], "nearest_image_Å": 17, "means_over_directions_in_r²SCAN": {"optical_permittivity": 6.41, "static_permittivity": 9.46, "mean_longitudinal_optical_phonon_meV": 31}, "masses_of_one_band_and_valley_in_HSE06": {"electron": {"density_of_states": 0.13, "harmonic_mean": 0.13}, "hole": {"density_of_states": 0.92, "harmonic_mean": 0.28}}}, "run_times": ["HSE06 relaxation and search for lower electronic states in our DFT code, 3 runs (216 atoms): 52 to 75 s each on one H100.", "HSE06 in our DFT code: both charges' relaxations, the points of both curves, and the searches for lower electronic states (216 atoms): 429 s on one H100.", "HSE06 relaxation of the perfect supercell, and band edges in the primitive cell, in our DFT code (216 atoms): 13 s on one H100.", "HSE06 electron–phonon couplings with the band edges in our DFT code (216 atoms): 317 s on one H100.", "DD-r²SCAN in our DFT code: both charges' relaxations, the points of both curves, and the searches for lower electronic states (216 atoms): 726 s on one H100.", "DD-r²SCAN relaxation of the perfect supercell, and band edges in the primitive cell, in our DFT code (216 atoms): 17 s on one H100.", "HISS in our DFT code: both charges' relaxations, the points of both curves, and the searches for lower electronic states (216 atoms): 662 s on one H100.", "HISS relaxation of the perfect supercell, and band edges in the primitive cell, in our DFT code (216 atoms): 23 s on one H100.", "r²SCAN in our DFT code: both charges' relaxations, the points of both curves, and the searches for lower electronic states (216 atoms): 4,197 s on 32 vCPUs (Intel Xeon 6975P-C).", "r²SCAN relaxation of the perfect supercell, and band edges in the primitive cell, in our DFT code (216 atoms): 50 s on 32 vCPUs (AMD EPYC 9755)."]}